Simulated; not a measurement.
{"formula": "C8H16N4O2", "space_group": "P2_1/c", "property": "effective masses", "method": {"name": "r²SCAN+rVV10 without spin–orbit coupling or phonons, as the bare bands' conductivity masses, averaged over each edge's carriers at 300 K", "program": "The DFT code and BoltzTraP2 26.3.1"}, "notes": ["A carrier's mass is the harmonic mean over directions.", "The distance to the next band is the least at one k-point, among the states within 0.1 eV of the edge.", "A density-of-states mass gives the effective density of states at 300 K, and can lie under the conductivity mass where a band isn't parabolic.", "The remaining notes are on the crystal's structure and ground state.", "In a crystal of molecules, the gap in r²SCAN+rVV10 was typically 35 to 45% narrower than by G₀W₀ in our tests."], "caution": "Some of these results are doubtful; see the notes after them.", "values": {"electron_mass_mₑ": 1.0, "electron_masses_by_direction_mₑ": {"at 6° from [101]": 0.62, "along b": 1.1, "at 8° from [10−1]": 2.4}, "electron_density_of_states_mass_mₑ": 1.2, "effective_density_of_conduction_states_at_300_K_per_cm3": 3.2e+19, "conduction_bottom_at": "Γ", "distance_to_the_next_conduction_band_eV": 0.54, "hole_mass_mₑ": 6.9, "hole_masses_by_direction_mₑ": {"along c": 4.5, "along b": 5.7, "normal to the bc plane": 24}, "hole_density_of_states_mass_mₑ": 5.8, "effective_density_of_valence_states_at_300_K_per_cm3": 3.5e+20, "valence_top_at": "Γ", "distance_to_the_next_valence_band_eV": 0.05}, "structure": {"cell": {"a": 9.67, "b": 6.339, "c": 7.732, "beta": 112.16}, "sites": [["C", "4e", 0.0928, 0.0048, 0.2661], ["C", "4e", 0.2168, 0.1663, 0.339], ["C", "4e", 0.2655, 0.7369, 0.286], ["C", "4e", 0.3936, 0.607, 0.8562], ["H", "4e", -0.0073, 0.0773, 0.1657], ["H", "4e", 0.068, 0.5619, 0.8825], ["H", "4e", 0.1873, 0.213, 0.92], ["H", "4e", 0.2335, 0.245, 0.2209], ["H", "4e", 0.2487, 0.6642, 0.4059], ["H", "4e", 0.2911, 0.6149, 0.2029], ["H", "4e", 0.4145, 0.5365, 0.7377], ["H", "4e", 0.489, 0.2243, 0.9135], ["O", "4e", 0.1326, 0.6608, 0.6683], ["N", "4e", 0.3532, 0.0616, 0.4595], ["N", "4e", 0.4714, 0.2141, 0.5265]], "relaxed_in": "r²SCAN+rVV10", "starting_structure": "a measured one from the Crystallography Open Database"}, "ground_state": {"method": "r²SCAN+rVV10", "program": "dft", "energy_above_hull_meV_per_atom": 266, "magnetic_order": "none"}, "notes_on_the_results": {"notes": ["The remaining notes are on the crystal's structure and ground state.", "Another structure of this formula, a measured one (COD 2218069) in space group Pnma, made of separate C₄H₈ON₂ molecules, lies 180 meV per atom below the crystal."], "on_the_method": {"known_error": "We have no test on crystals of molecules or on bands as narrow as its holes', whose masses depend strongly on the functional, and whose real carriers often hop as small polarons."}}, "run_times": {"this_property": ["r²SCAN+rVV10 single point with band energies, 5 runs (60 atoms, 24 k-points): from 15 s (bands at 46 k-points) to 54 s (bands at 320 k-points) on 16 vCPUs (Intel Xeon), summing to 3.1 min.", "BoltzTraP2, band interpolation and Boltzmann transport (60 atoms, 6 bands, 560 irreducible k-points): 4 s on 4 vCPUs (AMD EPYC).", "Together these used 50 vCPU-minutes."]}}